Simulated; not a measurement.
{"reaction": "SiH3(NMe2) + H2O → SiH3(OH) + HNMe2", "what": "Exchange of NMe2 in (dimethylamino)silane with H2O, in the gas", "ligands": {"NMe2": "dimethylamido", "OH": "hydroxo"}, "about": "Each species is calculated as one uncharged molecule in vacuum, in its lowest form found, whatever its form in a real solid, liquid or vapour. Molecules are chosen to fill series, and some have never been made.", "series": ["Exchange of X in SiH3X with H2O, in the gas", "Exchange of NMe2 in Si(NMe2)Z3 with H2O, in the gas", "Exchange of NMe2 in SiH3(NMe2) with a co-reactant, in the gas"], "method": {"program": "The DFT code, in Gaussian basis sets, with all electrons and scalar relativity (X2C).", "structures": "Shapes, conformers and spins were searched with the learned potential OrbMol-v2. The lowest few of each spin were then relaxed in PBE0-D3(BJ), which also gave the harmonic vibrations. That used x2c-TZVPPall on C and H, and the energies' basis on other atoms.", "energies": "Single points on those structures, each with a search for lower electronic states, in x2c-TZVPPall (quadruple zeta from K on) with added diffuse functions, and with no counterpoise correction. Open shells are unrestricted, and so is a singlet where that lowers it. Each species has the spin that is lowest in ωB97M-V, which is the main method. ωB97M(2) is a double hybrid.", "CCSD(T)": "On restricted Hartree–Fock orbitals, in x2c-TZVPPall, plus MP2's change on going to x2c-QZVPPall with added diffuse functions. Hf to Hg instead have cc-pwCVTZ-PP and cc-pwCVQZ-PP, with core potentials. The valence is correlated, with any shells just under it, and the rest is frozen. It isn't extrapolated to a complete basis.", "thermal_terms": "An ideal gas at 1 bar, of rigid rotors with PBE0-D3(BJ)'s unscaled harmonic vibrations. The entropy of modes under about 100 cm⁻¹ is damped by Grimme's formula. Only one conformer counts, so entropies and free energies of floppy molecules are rough. All the methods share these terms, and the spin–orbit shift.", "charges_and_bond_orders": "Intrinsic charges and spin populations come from the DFT code's own form of intrinsic atomic orbitals, and bond orders are Wiberg–Mayer indices in similar orbitals.", "spin_orbit_coupling": "Only degenerate radicals' first-order lowering is counted, from their PBE0 orbitals, or for a free atom from the DFT code's built-in PBE atom."}, "check_against_measurements": "This reaction counts as unchecked, as the check had too few cases like it. On 30 measured exchange enthalpies (nearly all the mean, per ligand, of replacing all of a centre's halides, methyls or hydrides with HF or water), ωB97M-V is off by a mean of 5 kJ/mol (11%), and passes the marks that were set beforehand.", "check_of_the_search": "Of 139 random reactions that were searched again, with 2.5 times the effort and other random starts, 0 of 263 species and 2 of 32 saddles came out over 4 kJ/mol lower. The largest fall in a barrier was 41 kJ/mol (13%). The reaction enthalpies moved by a mean of 0.1 kJ/mol (0.04%). That leaves out 1 whose repeat hadn't ended.", "products_less_reactants": {"enthalpy_at_298_K_kJ_per_mol": {"ωB97M-V": -34.4, "PBE0-D3(BJ)": -31.1, "r²SCAN-D4": -36.7, "ωB97M(2)": -34.2, "CCSD(T)": -34.5}, "agreement": "The 5 values agree on its sign. They span 6 kJ/mol, or 16% of ωB97M-V's.", "its_parts_kJ_per_mol": {"ωB97M-V electronic energy": -37.3, "spin–orbit shift": 0.0, "PBE0-D3(BJ) zero-point energy": 6.0, "heating to 298 K": -3.2}, "PBE0-D3(BJ)_entropy_at_298_K_J_per_mol_K": 14, "ωB97M-V_Gibbs_energy_at_1_bar_kJ_per_mol": {"298 K": -39, "500 K": -41, "700 K": -44}, "D3(BJ)_dispersion's_part_of_PBE0's_value_kJ_per_mol": 5.5}, "barrier": {"path": "One step, in the reactant's spin, in which one molecule of the co-reactant binds to the centre, and passes a hydrogen to the leaving ligand's donor atom. No other mechanism was searched, and one may be faster. Any complex of the two reactants isn't calculated here. Where a Lewis acid meets a base such as NH3 or H2O, the barrier from their complex can be higher by 100 kJ/mol or more.", "search": "It's the lowest found in 16 tries with the learned potential OrbMol-v2, refined in PBE0-D3(BJ). Only the potential's own saddle, which lies close by, was followed downhill to both sides.", "check_against_measurements": "This kind of step is unchecked, as the check had no such case. A check on 9 measured activation energies (of β-hydride elimination from alkyls of B, Al and Ga, and of the decay of SiH4, Si2H6 and GeH4) missed its marks, as only 5 gave a saddle in PBE0. With ωB97M-V added for such saddles, 9 of the same cases give one, and ωB97M-V is off by a mean of 10 kJ/mol (6.3%), and most on Si2H6, whose saddle lies under its products. Its changes between like molecules are 83% off, and too few are clear for a verdict.", "from_the_separate_reactants_to_the_saddle_without_tunnelling": {"enthalpy_at_298_K_kJ_per_mol": {"ωB97M-V": 62.1, "PBE0-D3(BJ)": 54.5, "r²SCAN-D4": 49.4, "ωB97M(2)": 64.5, "CCSD(T)": 66.5}, "agreement": "The 5 values agree on its sign. They span 17 kJ/mol, or 27% of ωB97M-V's.", "its_parts_kJ_per_mol": {"ωB97M-V electronic energy": 66.1, "spin–orbit shift": 0.0, "PBE0-D3(BJ) zero-point energy": 2.5, "heating to 298 K": -6.6}, "PBE0-D3(BJ)_entropy_at_298_K_J_per_mol_K": -159, "ωB97M-V_Gibbs_energy_at_1_bar_kJ_per_mol": {"298 K": 109, "500 K": 142, "700 K": 174}, "D3(BJ)_dispersion's_part_of_PBE0's_value_kJ_per_mol": -8.1}, "saddle_in_PBE0-D3(BJ)": {"imaginary_wavenumber_cm⁻¹": 1090, "breaking": [{"bond": "O–H", "length_Å": 1.248, "order": 0.38}, {"bond": "Si–N", "length_Å": 1.864, "order": 0.64}], "forming": [{"bond": "N–H", "length_Å": 1.238, "order": 0.46}, {"bond": "Si–O", "length_Å": 2.094, "order": 0.28}], "moving_hydrogen's_intrinsic_charge_e": 0.34, "centre's_intrinsic_charge_e": 0.8, "atoms_Å": "Si 0.000 0.000 0.000; H -0.153 0.966 1.165; H -0.220 0.932 -1.136; H 1.339 -0.565 0.277; C -2.715 -0.357 0.488; N -1.446 -1.069 0.489; C -1.229 -1.817 1.720; H -2.729 0.422 1.256; H -3.536 -1.052 0.679; H -2.875 0.113 -0.483; H -0.313 -2.403 1.637; H -2.065 -2.498 1.897; H -1.137 -1.143 2.578; O -0.185 -1.553 -1.392; H -1.119 -1.625 -0.567; H -0.423 -1.294 -2.282"}}, "rates": {"method": "Transition-state theory for this one path, with no tunnelling or recrossing, for a free precursor molecule in 100 Pa of the co-reactant. It's capped where the step or its reverse would outrun the collisions of hard spheres 5 Å across. Where the two bind by over about 90 kJ/mol, most of the precursor can be held as their complex, and reacts more slowly than this. It's the forward rate alone, in the high-pressure limit, so a small molecule at a reactor's pressure can be far slower, and a surface far faster. The rates aren't checked against measurements, and an error of 10 kJ/mol changes one 8-fold at 300 °C. The methods share their entropies, whose error can be tenfold too, and isn't in the spread.", "200 °C": {"log10_of_the_rate_per_s": {"ωB97M-V": -5.2, "PBE0-D3(BJ)": -4.3, "r²SCAN-D4": -3.8, "ωB97M(2)": -5.4, "CCSD(T)": -5.7}, "spread_across_methods_in_powers_of_ten": 1.9, "in_ωB97M-V": {"set_by": "the saddle", "ΔH_kJ_per_mol": 62, "log10_of_the_prefactor_of_exp(−ΔH/RT)_per_s": 1.6}}, "300 °C": {"log10_of_the_rate_per_s": {"ωB97M-V": -3.9, "PBE0-D3(BJ)": -3.2, "r²SCAN-D4": -2.8, "ωB97M(2)": -4.1, "CCSD(T)": -4.3}, "spread_across_methods_in_powers_of_ten": 1.6, "in_ωB97M-V": {"set_by": "the saddle", "ΔH_kJ_per_mol": 62, "log10_of_the_prefactor_of_exp(−ΔH/RT)_per_s": 1.8}}, "400 °C": {"log10_of_the_rate_per_s": {"ωB97M-V": -3.0, "PBE0-D3(BJ)": -2.4, "r²SCAN-D4": -2.0, "ωB97M(2)": -3.2, "CCSD(T)": -3.3}, "spread_across_methods_in_powers_of_ten": 1.3, "in_ωB97M-V": {"set_by": "the saddle", "ΔH_kJ_per_mol": 63, "log10_of_the_prefactor_of_exp(−ΔH/RT)_per_s": 1.9}}}, "species": [{"species": "SiH3(NMe2)", "name": "(dimethylamino)silane", "formula": "C2H9NSi", "spin": "singlet", "starts_relaxed": {"by the learned potential": 16, "by DFT, until clearly higher": 1}, "in_PBE0-D3(BJ)": {"bonds_to_the_centre": [{"ligand": "H", "count": 2, "distances_Å": {"Si–H": 1.485}, "bond_order": 0.95, "relaxed_force_constant_N_per_m": 281, "ligand's_intrinsic_charge_e": -0.14}, {"ligand": "H", "count": 1, "distances_Å": {"Si–H": 1.497}, "bond_order": 0.89, "relaxed_force_constant_N_per_m": 265, "ligand's_intrinsic_charge_e": -0.17}, {"ligand": "NMe2", "count": 1, "distances_Å": {"Si–N": 1.717}, "bond_order": 0.89, "relaxed_force_constant_N_per_m": 412, "ligand's_intrinsic_charge_e": -0.34}], "angles_degrees": {"H–Si–H": [107, 111], "H–Si–N": [108, 115]}, "centre's_charge_e": {"intrinsic": 0.79, "Bader": 2.82}, "dipole_moment_D": 0.99, "highest_filled_level_eV": -6.41, "orbital_gap_eV": 6.18, "zero_point_energy_kJ_per_mol": 281.1, "entropy_at_298_K_J_per_mol_K": 327, "strongest_harmonic_infrared_bands_[cm⁻¹,km/mol]": [[968, 325], [2151, 180], [2220, 212], [2979, 172], [3036, 86]], "atoms_Å": "Si 0.000 0.000 0.000; H 1.005 0.355 1.035; H -0.252 1.139 -0.920; H 0.577 -1.113 -0.817; C -2.717 -0.408 0.069; N -1.474 -0.368 0.800; C -1.480 -1.180 1.992; H -3.546 -0.082 0.707; H -2.961 -1.416 -0.300; H -2.676 0.263 -0.791; H -0.539 -1.070 2.533; H -1.625 -2.249 1.778; H -2.289 -0.866 2.663"}}, {"species": "H2O", "name": "water", "formula": "H2O", "smiles": "O", "spin": "singlet"}, {"species": "SiH3(OH)", "name": "hydroxysilane", "formula": "H4OSi", "spin": "singlet", "starts_relaxed": {"by the learned potential": 24, "by DFT, until clearly higher": 3}, "in_PBE0-D3(BJ)": {"bonds_to_the_centre": [{"ligand": "H", "count": 3, "distances_Å": {"Si–H": 1.479}, "bond_order": 0.94, "relaxed_force_constant_N_per_m": 291, "ligand's_intrinsic_charge_e": -0.13}, {"ligand": "OH", "count": 1, "distances_Å": {"Si–O": 1.649}, "bond_order": 0.8, "relaxed_force_constant_N_per_m": 463, "ligand's_intrinsic_charge_e": -0.46}], "angles_degrees": {"H–Si–H": [108, 110], "H–Si–O": [106, 112]}, "centre's_charge_e": {"intrinsic": 0.92, "Bader": 2.87}, "dipole_moment_D": 1.28, "highest_filled_level_eV": -8.76, "orbital_gap_eV": 8.26, "zero_point_energy_kJ_per_mol": 100.8, "entropy_at_298_K_J_per_mol_K": 258, "strongest_harmonic_infrared_bands_[cm⁻¹,km/mol]": [[196, 96], [846, 185], [986, 173], [2205, 253], [2254, 96]], "atoms_Å": "Si 0.000 0.000 0.000; H -0.034 -1.278 -0.745; H -1.348 0.300 0.552; H 0.952 -0.102 1.139; O 0.478 1.142 -1.089; H 0.560 2.045 -0.787"}}, {"species": "HNMe2", "name": "dimethylamine", "formula": "C2H7N", "smiles": "CNC", "spin": "singlet"}], "run_times": ["search over shapes, conformers and spins, with the learned potential OrbMol-v2, 4 runs (3 to 13 atoms): 11 to 16 s each on 4 vCPUs (AMD EPYC).", "PBE0-D3(BJ) relaxations and vibrations, in the DFT code, 4 runs (3 to 13 atoms): 7 to 25 s each on 4 vCPUs (AMD EPYC).", "single points in four functionals, with PBE0's charges and bond orders, in the DFT code, 5 runs (3 to 16 atoms): 13 to 94 s each on 4 vCPUs (AMD EPYC).", "CCSD(T) in a triple-zeta basis, and MP2 in a quadruple-zeta one, in the DFT code, 2 runs (13 to 16 atoms): 14 to 60 s each on 16 vCPUs (AMD EPYC).", "CCSD(T) in a triple-zeta basis, and MP2 in a quadruple-zeta one, in the DFT code, 2 runs (3 to 6 atoms): 3 to 5 s each on 4 vCPUs (AMD EPYC).", "CCSD(T) in a triple-zeta basis, and MP2 in a quadruple-zeta one, in the DFT code (10 atoms): 11 s on 8 vCPUs (AMD EPYC).", "search for the saddle point, with the learned potential OrbMol-v2 (16 atoms): 225 s on 4 vCPUs (AMD EPYC).", "PBE0-D3(BJ) saddle search and vibrations, in the DFT code (16 atoms): 94 s on 4 vCPUs (AMD EPYC)."]}